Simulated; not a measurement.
{"formula": "VNiRuPt", "space_group": "Pmmm", "property": "relaxed structure and formation energy", "method": {"name": "r²SCAN", "program": "dft", "known_error": "On magnetic metals in our tests, it missed measured formation enthalpies by 0.08 eV per atom and volumes by 2% on average. Its competing phases and elements may have used any of our builds. Put on one zero, their energies agreed within 0.13 meV per atom in nine of ten, but about one magnetic run in fifty ended in another state."}, "notes": ["A learned potential took the relaxation's first steps, and DFT finished it. No distortion of lower symmetry was looked for, except any that an order of spins or orbitals brings, so the crystal may be unstable against one.", "The values with spin–orbit coupling rest on a further run, with no atom moved and the spins started along c. All the others leave it out.", "The hull is built from a list of measured and predicted phases of these elements, in the same method. Most of those were relaxed by a learned potential and then loosely by DFT, which in a few left the potential's cell as it was.", "In our tests the cohesive energies of 22 transition metals missed by 0.4 eV per atom on average, and a compound carries its elements' errors in proportion.", "The states at the Fermi level are averaged over about 0.1 eV.", "Our list of phases has no other structure of this formula, so none was compared.", "The magnetic orders were compared without spin–orbit coupling, which is strong on Ru, and can change which is lowest.", "r²SCAN can give a metal moments that are too large, or that the real one lacks, and can choose the wrong order."], "values": {"formation_energy_eV_per_atom": -0.341, "energy_above_hull_meV_per_atom": 18, "cohesive_energy_eV_per_atom": 5.67, "band_gap_eV": 0.0, "states_at_fermi_level_per_eV_per_atom": 0.61, "unenhanced_sommerfeld_coefficient_mJ_per_K2_per_mol_of_atoms": 1.43, "density_g_per_cm3": 12.84, "volume_Å3_per_atom": 13.12, "magnetic_order": "ferrimagnetic", "kind_of_order_is_decided_in_this_method": true, "net_moment_μB_per_formula_unit": 0.65, "formation_energy_with_spin_orbit_eV_per_atom": -0.341, "band_gap_with_spin_orbit_eV": 0.0, "states_at_fermi_level_with_spin_orbit_per_eV_per_atom": 0.61, "dimensions_of_bonding": 3, "is_polar": false, "nearest_neighbours_Å": {"Ni–Pt": 2.58, "V–Ru": 2.58}, "neighbours": {"V": "4 Ru at 2.58 Å, 4 Pt at 2.66 Å and 4 Ni at 2.71 Å [cuboctahedron]", "Ni": "4 Pt at 2.58 Å, 4 Ru at 2.66 Å and 4 V at 2.71 Å [cuboctahedron]", "Ru": "4 V at 2.58 Å, 4 Ni at 2.66 Å and 4 Pt at 2.71 Å [cuboctahedron]", "Pt": "4 Ni at 2.58 Å, 4 V at 2.66 Å and 4 Ru at 2.71 Å [cuboctahedron]"}, "shortest_distances_of_other_pairs_Å": {"V–V": 3.57, "Ni–Ni": 3.57, "Ru–Ru": 3.57, "Pt–Pt": 3.57}, "lowest_mixture_of_other_formulas": [{"formula": "VNi2Pt", "space_group": "I-4m2", "share_of_atoms": 0.5, "formation_energy_eV_per_atom": -0.38, "structure_is_from": "Alexandria"}, {"formula": "VPt", "space_group": "Pmma", "share_of_atoms": 0.25, "formation_energy_eV_per_atom": -0.678, "structure_is_from": "the Materials Project"}, {"formula": "Ru", "share_of_atoms": 0.25}], "energy_above_that_mixture_meV_per_atom": 18}, "structure": {"cell": {"a": 3.569, "b": 3.732, "c": 3.942}, "sites": [["V", "1a", 0, 0, 0], ["Ni", "1g", 0, 0.5, 0.5], ["Ru", "1f", 0.5, 0.5, 0], ["Pt", "1d", 0.5, 0, 0.5]], "relaxed_in": "r²SCAN", "before_relaxation": {"source": "a calculated one from the Alexandria database", "space_group": "Pmmm", "cell": {"a": 3.607, "b": 3.752, "c": 3.944}, "sites": [["V", "1a", 0, 0, 0], ["Ni", "1g", 0, 0.5, 0.5], ["Ru", "1f", 0.5, 0.5, 0], ["Pt", "1d", 0.5, 0, 0.5]]}}, "notes_on_the_results": {"notes": ["The formation energy is relative to bcc V, ferromagnetic fcc Ni, hcp Ru and fcc Pt."]}, "run_times": {"relaxation_and_ground_state": ["The learned potential PET-OMat, first guess at the structure, which DFT may not use (4 atoms): 8 s on 4 vCPUs (Intel Xeon).", "r²SCAN single point (4 atoms, 180 k-points, spin-polarised): 62 s on 4 vCPUs (AMD EPYC).", "r²SCAN single point, 2 runs (8 atoms, 432 k-points, spin-polarised, light settings): 57 to 81 s each on 16 vCPUs (AMD EPYC).", "r²SCAN relaxation, 2 runs (4 atoms, spin-polarised): 13 s (686 k-points, 6 steps) and 26 s (4,004 k-points, 5 steps) on 16 vCPUs (AMD EPYC).", "r²SCAN single point, 15 runs (light settings): from 4 s (4 atoms, 784 k-points) to 26 s (8 atoms, 392 k-points, spin-polarised) on 4 vCPUs (AMD EPYC), summing to 3.7 min.", "r²SCAN single point, 2 runs (8 atoms, spin-polarised, light settings): 32 s (448 k-points) and 35 s (432 k-points) on 16 vCPUs (AMD EPYC).", "r²SCAN single point with band energies (4 atoms, 4,004 k-points, bands at 615 k-points, spin-polarised): 19 s on 16 vCPUs (AMD EPYC).", "r²SCAN single point with density of states (4 atoms, 2,662 k-points, spin-polarised): 16 s on 16 vCPUs (AMD EPYC).", "r²SCAN+SOC single point with density of states (4 atoms, 2,662 k-points): 33 s on 16 vCPUs (AMD EPYC).", "Together these used 1.7 vCPU-hours."]}}